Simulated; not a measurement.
{"property": "formation energy and charge levels of a defect in a 2D semiconductor or insulator", "host": "monolayer WSSe (Janus 2H)", "formula": "WSSe", "defect": "the atoms of O₂ on a site of S", "symbol": "O₂_S", "series": ["Groups on a site of S, in monolayer WSSe, with what is put in changing", "Monolayers with O₂ on the site of an anion, with the host changing"], "method": "Plane-wave PAW DFT in our DFT code, on a free-standing monolayer that repeats only in its plane, with no symmetry and no vibrations. r²SCAN+rVV10 made 93 rough relaxations in a cell of 48 sites at one k-point, from different sites, remade bonds, random moves and net spins, and from the lowest neutral shapes among 120 relaxations in a learned potential. The search had no starts from the learned potential PET-MAD. In 3,051 other cases its starts gave a neutral form over 0.1 eV (4% of a typical gap) below the other first starts' in 1.0%, and such a form of another defect in 2.4%. That test covered only neutral states. r²SCAN+rVV10 relaxed the lowest few at each charge in the main cell of 108 sites at Γ, and HSE06, which has no dispersion here, relaxed the lowest few of those, and each charge's shape at the next. r²SCAN+rVV10 also tried HSE06's lowest. rev-vdW-DF2 relaxed only r²SCAN+rVV10's lowest, or failing that HSE06's. Each of these three functionals has its own lattice, which is held. Forces were brought under 0.025 eV/Å. The charges from −2 to +2 were tried. The screened hybrid is a single point on HSE06's structure. It is r²SCAN with a share of exact exchange that follows the sheet's calculated screening, from 7% at short range to 100% at long range. Spin–orbit coupling is only in the values that name it, which are single points with any moment along the normal. Each listed charge's lowest state in the main cell was tested by our DFT code's search for lower electronic states. A charged cell is corrected to a lone defect by our own form of the dielectric-slab correction (after Komsa and others, Phys. Rev. X 4, 031044), with r²SCAN+rVV10's static polarisabilities and the far atoms' potentials.", "lab_check_and_known_error": "This kind missed its lab check for levels, sites and ionisation energies, and passed it for the type of doping. The levels were measured by tunnelling in Mo and W dichalcogenides on substrates, while these sheets are free, and are themselves uncertain by 0.1 to 0.35 eV. With spin–orbit shifts added, HSE06's one-electron levels missed 21 measured depths by 0.30 eV on average (14% of the gap, against a mark of 10%), mostly by being shallower, and ordered 87% of clearly different pairs rightly. Its charge transition levels missed 12 by 0.29 eV (15%), the screened hybrid's by 0.27 (14%), and both ordered only 55% rightly. HSE06 had the measured type of doping in 24 of 26 cases, and the site, shape or spin in 10 of 14, some of them measured on thicker crystals, and two hosts' ionisation energies missed by 3% on average. Before doubtful measurements were set aside those were 25 of 29, 10 of 15 and, for three hosts, 6%. No formation energy was checked against a measurement. In r²SCAN+rVV10, and mostly in Mo and W dichalcogenides, a cell about twice as large moved formation energies and levels by 0.02 eV on average (under 1% of the mean energy or gap), though a shallow carrier's can move by 0.2. In that functional VASP repeated 49 formation energies to 0.02 eV on average (0.7% of their mean size), and 99 levels to under 0.01 eV (0.3% of the gap). In 59 cases from across this kind, a search with three times the starts found an HSE06 state that was over 0.1 eV lower (4% of a typical gap) at 10 of 195 charges, by up to 0.85 eV, though at none in a Mo or W dichalcogenide.", "definitions": "A defect counts as named while its guests stay near their sites and no other atom leaves its own by most of a bond. Other defects of the same atoms, such as swaps, weren't searched in full. Charge transition levels are thermodynamic, between the lowest shapes and spins found at each charge, and include the weakly screened energy of charging a sheet in vacuum. Of the band gaps, only the screened hybrid's and G₀W₀'s have that energy too, so a level just beyond another method's edge (a negative depth) can be inside a free sheet's gap. The screened hybrid's depths can be a few tenths of an eV too large, as its gap is mostly wider than G₀W₀'s and lacks spin–orbit coupling. A substrate or a dielectric would narrow the gap, and make donors and acceptors shallower. A carrier spreads over the cell if its mean weight on the outer half of the atoms is over 60% of that on all. A charge that is only such a carrier isn't counted, and a method that doesn't hold a charge has no value for its levels. A defect that is positive at mid-gap acts as a donor, and one that is negative as an acceptor, while a neutral one may still be a deep trap. There two charges are given where a level lies within 0.1 eV, and a neutral defect's spread carrier counts as given up. The screening length is 2π times the in-plane polarisability. One-electron levels are Kohn–Sham eigenvalues above that method's valence band, aligned by the far atoms with no charge correction. They're among the ten bands on either side of the last filled one, less those that spread over the cell. Without spin or spin–orbit coupling each holds two electrons. HSE06's solid reservoirs have r²SCAN+rVV10's cells, which are scaled to its own minimum unless they hold layers, chains or molecules. In a limit that is rich in one of the host's elements, the monolayer sets the other's, and no further compound is considered. A method in which the monolayer is unstable against its elements has no such limits. Heights count from the bent sheet, and nearest atoms are in Å from the defect's middle, with z along the normal. Moments are Hirshfeld's. A small v is a vacancy.", "notes": ["At the charge +2, HSE06 didn't hold a further hole at the defect.", "In HSE06 the level to the charge +1 lies well inside the valence band, and isn't listed.", "In HSE06 the level to the charge -1 lies well inside the conduction band, and isn't listed.", "In HSE06 the level to the charge -2 lies well inside the conduction band, and isn't listed."], "host_values": {"vacuum": "Energies count from the mean of the two faces' vacuum levels. In HSE06 that of the S face, at positive z, lies 0.74 eV above the Se face's.", "lattice_constants_Å": {"HSE06": [3.222], "r²SCAN+rVV10": [3.234], "rev-vdW-DF2": [3.238]}, "bonds_in_HSE06_Å": {"W–S": [2.41], "W–Se": [2.52]}, "band_gap_eV": {"HSE06": 2.24, "screened hybrid": 2.76, "r²SCAN+rVV10": 1.85, "rev-vdW-DF2": 1.74, "r²SCAN+rVV10 with spin–orbit coupling": 1.58, "G₀W₀ from r²SCAN, on HSE06's structure": 2.54}, "valence_band_from_the_vacuum_eV": {"HSE06": -5.82, "screened hybrid": -6.12, "r²SCAN+rVV10": -5.67, "rev-vdW-DF2": -5.64, "r²SCAN+rVV10 with spin–orbit coupling": -5.43}, "static_screening_length_in_r²SCAN+rVV10_Å": 41.2, "formation_energy_eV_per_formula_unit": {"HSE06": -2.31, "r²SCAN+rVV10": -2.05, "rev-vdW-DF2": -1.95}}, "formation_energy_when_neutral_eV": {"from O₂ gas and α-S": {"HSE06": -1.1, "r²SCAN+rVV10": -1.65, "rev-vdW-DF2": -1.69}}, "charge_with_the_Fermi_level_at_mid_gap": {"HSE06": "0", "screened hybrid": "0", "r²SCAN+rVV10": "0", "rev-vdW-DF2": "0"}, "charges_stable_within_the_gap": {"HSE06": [0], "screened hybrid": [0]}, "charge_transition_levels": [], "agreement_of_the_methods": "HSE06, r²SCAN+rVV10 and rev-vdW-DF2 agree on the sign of the formation energy from the elements, and span 0.59 eV, or 35% of the largest. HSE06, screened hybrid, r²SCAN+rVV10 and rev-vdW-DF2 agree on its charge at mid-gap.", "states": [{"charge": 0, "method": "HSE06", "net_spin_μB": 0, "structure": "One O lies 0.53 Å inwards from a site of S, with 3 W at 2.06 Å. One O lies 1.37 Å beyond the sheet's outer plane of atoms, in line with a site of S along the normal, with 1 S at 1.47 Å.", "Bader_charges_e": ["O -1.15", "O -1.26"], "one_electron_levels_in_the_gap_eV": {"HSE06": [], "r²SCAN+rVV10 with spin–orbit coupling": []}, "nearest_atoms": ["O -0.79 -1.36 1.01", "O 0.79 1.36 2.92", "S 0.80 1.38 1.45", "W -0.80 -3.14 -0.03", "W 0.75 -0.49 -0.04", "W -2.33 -0.46 -0.03", "Se -0.81 -1.36 -1.83", "S -2.36 1.36 1.55", "S 2.35 -1.34 1.55", "S 0.77 -4.08 1.55", "S -3.93 -1.34 1.55", "S -2.36 -4.08 1.55", "W -0.82 2.36 0.02", "W 2.46 2.37 0.04", "S 4.02 1.43 1.59", "S -0.79 4.20 1.58", "S 2.42 4.21 1.59", "W -3.99 -3.20 0.03", "W 2.41 -3.20 0.03"], "next_states_found": [{"higher_by_eV": {"HSE06": 0.62}, "net_spin_μB": 0, "structure": "One O lies 0.18 Å from the sheet's middle plane, in a hollow, with 3 W at 1.93 (×2) and 1.97 Å. One O lies 0.51 Å inwards and 0.21 Å sideways from a site of S, with 3 W at 1.98 and 2.19 (×2) Å."}]}], "lowest_neutral_shapes_of_the_search": [{"method": "r²SCAN+rVV10, roughly, in the small cell", "above_the_lowest_eV": 0.0, "net_spin_μB": 0, "structure": "One O lies 0.51 Å inwards from a site of S, with 3 W at 2.07 Å. One O lies 1.38 Å beyond the sheet's outer plane of atoms, in line with a site of S along the normal, with 1 S at 1.48 Å."}, {"method": "r²SCAN+rVV10, roughly, in the small cell", "above_the_lowest_eV": 0.29, "net_spin_μB": 0, "structure": "One O lies 0.18 Å from the sheet's middle plane, in a hollow, with 3 W at 1.94 (×2) and 1.98 Å. One O lies 0.50 Å inwards and 0.21 Å sideways from a site of S, with 3 W at 1.98 and 2.20 (×2) Å."}, {"method": "r²SCAN+rVV10, roughly, in the small cell", "above_the_lowest_eV": 0.65, "net_spin_μB": 0, "structure": "One O lies 0.52 Å inwards and 0.15 Å sideways from a site of S, with 3 W at 2.03 (×2) and 2.08 Å. One O lies 0.37 Å beyond the sheet's outer plane of atoms, with 1 S at 1.58 Å and 1 W at 2.07 Å. Of the host's atoms, these have drawn apart: S–W from 2.41 to 3.02 Å."}, {"method": "r²SCAN+rVV10, roughly, in the small cell", "above_the_lowest_eV": 1.95, "net_spin_μB": 0, "structure": "One O lies 1.28 Å from the sheet's middle plane, bridging two atoms, with 1 Se at 1.81 Å and 2 W at 2.07 and 2.09 Å. One O lies 0.49 Å inwards from a site of S, with 3 W at 2.03, 2.07 and 2.10 Å. Of the host's atoms, these have drawn apart: Se–W from 2.52 to 3.30 Å and Se–W from 2.52 to 3.33 Å."}], "run_times": ["r²SCAN+rVV10 single point in our DFT code (48 atoms): 16 s on 4 vCPUs (AMD EPYC).", "r²SCAN+rVV10 rough relaxations of the search, up to eight in turn, in our DFT code, 16 runs (49 atoms): 189 to 1,292 s each on 4 vCPUs (AMD EPYC 9755).", "relaxations with a learned potential, and not DFT (49 atoms): 3 s on one shared H100.", "r²SCAN+rVV10 single point in our DFT code, 4 runs (108 to 109 atoms): 44 to 144 s each on 16 vCPUs (AMD EPYC, AMD EPYC 9755, Intel Xeon 6975P-C).", "r²SCAN+rVV10 relaxation in our DFT code, 14 runs (109 atoms): 106 to 415 s each on 16 vCPUs (AMD EPYC 9755, Intel Xeon 6975P-C).", "HSE06 single point in our DFT code (108 atoms): 11 s on one H200.", "HSE06 relaxation in our DFT code, 9 runs (109 atoms): 14 to 35 s each on one H100.", "HSE06 search for a lower electronic state in our DFT code, 2 runs (109 atoms): 50 to 62 s each on one H100.", "r²SCAN+rVV10 search for a lower electronic state in our DFT code, 2 runs (109 atoms): 402 to 732 s each on 16 vCPUs (AMD EPYC 9755, Intel Xeon 6975P-C).", "screened hybrid single point in our DFT code (108 atoms): 29 s on one H200.", "screened hybrid single point with a search for a lower electronic state in our DFT code, 2 runs (109 atoms): 46 to 129 s each on one H100.", "rev-vdW-DF2 single point in our DFT code (108 atoms): 94 s on 16 vCPUs (Intel Xeon).", "rev-vdW-DF2 relaxation with a search for a lower electronic state in our DFT code, 2 runs (109 atoms): 127 to 506 s each on 16 vCPUs (AMD EPYC 9755).", "r²SCAN+rVV10 spin–orbit single point in our DFT code (108 atoms): 13 s on one H200.", "r²SCAN+rVV10 spin–orbit single point with a search for a lower electronic state in our DFT code, 2 runs (109 atoms): 26 to 50 s each on one H100."]}